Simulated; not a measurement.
{"formula": "Zr5Ni2Pt", "space_group": "I4/mcm", "property": "optical response and colour of a metal", "method": {"name": "r²SCAN", "program": "dft", "known_error": "In our tests on 21 metals, its reflectance near 633 nm missed the measured one by 4 percentage points in the median, but by 19 to 28 in copper, TiN and AuAl₂, and in an earlier test by 38 in VN."}, "notes": ["The spectrum is that of independent particles, without local fields or spin–orbit coupling. The free electrons' damping isn't calculated, but taken as 0.1 eV. The transitions between bands are smeared by 0.1 eV, and their lifetimes, which would smooth peaks and dips, are left out.", "A reflectance is a flat surface's at normal incidence, and the colour is that of its mirror reflection in daylight. They and ε are means over polarisations. The film is free-standing and has that mean ε, and the sunlight is AM1.5G. The sphere is far smaller than the wavelength, and a value for a range is a mean over photon energy.", "The lowest plasmon is taken as the first energy at which ε₁ rises through zero with an ε₂ under 2, or under 5 if that zero is sharp. The strongest peak of energy loss can lie far higher. Over 8 eV ε₁ often grazes zero, so the plasmon can be many eV wide, and another zero could have counted. Its energy hasn't been tested against measurement."], "structure": {"cell": {"a": 6.637, "c": 13.616}, "sites": [["Zr", "4c", 0, 0, 0], ["Zr", "16l", 0.1652, 0.6652, 0.1484], ["Ni", "8h", 0.3706, 0.8706, 0], ["Pt", "4a", 0, 0, 0.25]], "relaxed_in": "r²SCAN", "starting_structure": "a calculated one from the Alexandria database"}, "values": {"unscreened_plasma_energy_of_free_electrons_eV": 2.12, "least_unscreened_plasma_energy_over_polarisations_eV": 1.55, "polarisation_of_plasmon_and_onset": "across c", "lowest_plasmon_eV": 16.07, "interband_onset_eV": null, "reflectance_percent": {"450 nm": 51, "550 nm": 55, "633 nm": 59, "650 nm": 59}, "permittivity_at_633_nm": {"ε1": -4.4, "ε2": 21}, "interband_ε2": {"0.5 eV": 100, "0.75 eV": 65, "1 eV": 56, "1.25 eV": 41, "1.5 eV": 30, "2 eV": 21, "3 eV": 15, "5 eV": 10}, "plasmonic_quality_−ε1/ε2_at_633_nm": 0.21, "colour_CIELAB": {"L*": 79, "a*": 2, "b*": 4, "C*": 4}, "sunlight_absorbed_by_an_opaque_piece_percent": 38, "daylight_through_a_10_nm_film_percent": 24, "width_of_hyperbolic_range_eV": 0.0, "absorption_of_a_small_sphere_in_water_um2_per_um3": {"400 to 700 nm": 15, "700 to 1350 nm": 4.1}, "mean_interband_ε2_from_800_to_2500_nm": 55}, "ground_state": {"method": "r²SCAN", "program": "dft", "energy_above_hull_meV_per_atom": 44, "magnetic_order": "none"}, "notes_on_the_results": {"notes": ["The free electrons' plasma energy is 2.12 eV (2.3 across c and 1.6 along c). The plasmon is given for light polarised across c, where the crystal conducts best. With the transitions between bands, the lowest plasmon lies at 16.07 eV, where that polarisation's ε₁ rises through zero and ε₂, with the free electrons' part, is 0.72.", "For light polarised across c, the ε₂ of the transitions between bands is already over 1 at 0.3 eV, the lowest energy that is looked at, so no onset is given. A clear window, in which it stays under 1 just above the plasmon, is looked for only where the plasmon lies under 5 eV.", "At 633 nm, depending on the polarisation, it reflects 60% across c and 56% along c, a contrast of 3 points by the unrounded values.", "The absorption of a small sphere of it in water has no strong, clear peak between 0.5 and 5 eV, but rises to 53 μm² per μm³ by 5 eV. The sphere's plasmon needs ε₁ near −3.5 and a small ε₂.", "From 2.15 eV to 3.53 eV, ε₁ is negative for one polarisation and positive for another, and that is the widest of several such stretches. But to count as hyperbolic it has to be larger in size than ε₂ in both, and no such range is 0.05 eV wide. Within that stretch it comes nearest at 2.45 eV, where ε is −3.7 + 16i across c and 3.1 + 14i along c."]}, "run_times": {"this_property": ["r²SCAN single point with independent-particle optics (16 atoms, 200 k-points, 100-point k-mesh for the optics, 282 bands, k·p interpolation between the k-points): 4.2 min on 4 vCPUs (Intel Xeon)."]}}